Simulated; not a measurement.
{"formula": "Sm2(SeO3)3", "space_group": "P-1", "property": "band gap under pressure", "method": {"name": "r²SCAN, from cells of slightly less and more volume with the shape and atoms relaxed, at 0 K", "program": "our DFT code", "known_error": "In our tests of r²SCAN on nine mostly stiff crystals without moments, the gap's dE/d ln V was on average 1.0 eV from the measured one and its dE/dP 7 meV per GPa, though a soft crystal's error per GPa can be many times that; none of those tests used our PAW files with 4f in the core."}, "notes": ["With 4f held in the core, the band edges are those of the other electrons, and the real crystal may have a 4f level between them.", "The remaining notes are on the crystal's structure and ground state.", "Sm is calculated as trivalent, with its 4f electrons held in the core, so their moment and levels are left out. Its PAW file is pslibrary's, regenerated with an added f projector that was set by agreement with VASP.", "Sm's empty 4f level may really lie below the conduction band, and narrow the gap.", "The gap in r²SCAN is usually too narrow, unless a real 4f level lies inside it."], "caution": "Some of these results are doubtful; see the notes after them.", "values": {"gap_slope_with_pressure_meV_per_GPa": -30.4, "gap_slope_with_log_volume_eV": 1.15, "least_direct_gap_slope_with_log_volume_eV": 0.86, "hydrostatic_bulk_modulus_GPa": 37.7}, "structure": {"cell": {"a": 6.991, "b": 7.946, "c": 9.102, "alpha": 69.93, "beta": 75.75, "gamma": 63.93}, "sites": [["Sm", "2i", 0.127, 0.3507, 0.3228], ["Sm", "2i", 0.2726, 0.6883, 0.8704], ["Se", "2i", 0.0475, 0.8243, 0.2543], ["Se", "2i", 0.3111, 0.2345, 0.9641], ["Se", "2i", 0.3705, 0.7812, 0.4879], ["O", "2i", 0.0388, 0.3333, 0.5935], ["O", "2i", 0.1087, 0.2182, 0.1074], ["O", "2i", 0.1399, 0.7895, 0.6146], ["O", "2i", 0.1736, 0.0196, 0.8364], ["O", "2i", 0.178, 0.6629, 0.1427], ["O", "2i", 0.1999, 0.4376, 0.8209], ["O", "2i", 0.3322, 0.0135, 0.4145], ["O", "2i", 0.4023, 0.3439, 0.0529], ["O", "2i", 0.469, 0.3148, 0.3609]], "relaxed_in": "r²SCAN", "starting_structure": "a calculated one from the Materials Project"}, "ground_state": {"method": "r²SCAN", "program": "our DFT code", "energy_above_hull_meV_per_atom": 0, "band_gap_eV": 4.33, "magnetic_order_without_4f_moments": "none"}, "notes_on_the_results": {"notes": ["With 2% less and more volume (steps of 0.02 in ln V), and the shape and atoms relaxed, the pressure changes by +0.80 and −0.71 GPa, which is a bulk modulus of 37.7 GPa. Each 1% of volume changes a by 0.21%, b by 0.55% and c by 0.37%, and the angles too.", "The r²SCAN gap changes by −22 meV when squeezed and by +24 meV when stretched, so dE/d ln V is 1.15 eV and dE/dP is −30.4 meV per GPa.", "The least direct gap changes by −17 meV when squeezed and by +18 meV when stretched, so its dE/d ln V is 0.86 eV and its dE/dP is −22.8 meV per GPa.", "A slope of under 1 eV in the volume is within the method's error, so even its sign is unsure."]}, "run_times": {"this_property": ["Our DFT code, r²SCAN relaxation in a fixed cell, 9 runs (28 atoms, 100 k-points): from 43 s (6 steps) to 1.8 min (7 steps) on 16 vCPUs (AMD EPYC), summing to 10 min.", "Our DFT code, r²SCAN single point with band energies, 3 runs (28 atoms, 36 k-points): from 17 s (bands at 80 k-points) to 23 s (bands at 57 k-points) on 16 vCPUs (AMD EPYC), summing to 63 s.", "Together these used 3.0 vCPU-hours."]}}